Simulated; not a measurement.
{"formula": "ZrTaV4", "space_group": "F-43m", "property": "magnetic moments under pressure", "method": {"name": "r²SCAN, from cells of slightly less and more volume with the shape and atoms relaxed, at 0 K", "program": "dft", "known_error": "In our tests of r²SCAN on three strongly magnetic metals, the net moment's fall with pressure was within 12% of the measured one in two of them, but three times too small in YFe₂, and in 29 crystals whose d ln m/d ln V was 1 or more, another meta-GGA found no magnetic order in half, and typically differed by a factor of two in the rest."}, "notes": ["The values leave out spin–orbit coupling."], "caution": "The crystal's structure or ground state is in some doubt; see the notes after the results.", "structure": {"cell": {"a": 7.222}, "sites": [["Zr", "4a", 0, 0, 0], ["Ta", "4c", 0.25, 0.25, 0.25], ["V", "16e", 0.6248, 0.6248, 0.6248]], "relaxed_in": "r²SCAN", "starting_structure": "a calculated one from the Alexandria database"}, "values": {"log_moment_slope_with_log_volume": 7.15, "hydrostatic_bulk_modulus_GPa": 158}, "ground_state": {"method": "r²SCAN", "program": "dft", "energy_above_hull_meV_per_atom": 77, "magnetic_order": "ferromagnetic"}, "notes_on_the_results": {"notes": ["With 2% less and more volume (steps of 0.02 in ln V), and the shape and atoms relaxed, in the same magnetic order, the pressure changes by +3.32 and −3.02 GPa, which is a bulk modulus of 158 GPa.", "The integral of the spin density's size, which is 0.31 μB per atom, changes by −15.04% when squeezed and by +13.58% when stretched, so d ln m/d ln V is 7.15. The net moment changes by −0.265 and +0.189 μB per formula unit.", "The remaining notes are on the crystal's structure and ground state.", "DFT often gives a metal weak moments that the real one lacks, so this one's may not be real."]}, "run_times": {"this_property": ["r²SCAN relaxation in a fixed cell, 3 runs (6 atoms, 1,024 k-points, spin-polarised): from 6 s (1 step) to 16 s (3 steps) on 16 vCPUs, summing to 32 s."]}}